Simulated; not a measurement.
{"step": "acac* → CH3C(CH)O* + CH3CO*", "abbreviations": {"acac": "acetylacetonate, C5H7O2"}, "face": "Ir(211)", "about": "Part of a network of reactions for the thermal atomic layer deposition of Ir on itself. The slab was cut from the crystal at rev-vdW-DF2's lattice (a = 3.859 Å), and is 8.5 Å thick, with its lowest 50% of atoms held. It has (111) terraces three atoms wide, between (100) steps. In rev-vdW-DF2's tests of this slab with Cl, CO and an adatom, a finer k-mesh than the energies' moved an energy of adsorption by up to 0.008 eV (0.4%), a wider cell (where the site was the same) by 0.009 eV (0.5%), and more held layers by 0.02 eV (1.2%), where the percentages are of those energies' mean size.", "method": "Plane-wave PAW DFT in our DFT code. rev-vdW-DF2 made the structures and vibrations, from starts that learned potentials proposed, and r²SCAN+rVV10, optB88-vdW and RPBE are single points on those structures. optB88-vdW is close kin to rev-vdW-DF2, so their agreement shows little, and RPBE has no dispersion, so it binds large fragments too weakly. A star marks what is adsorbed. Each fragment is alone in its cell on a clean face, where a film that grows is crowded and rough. Energies are electronic, with no zero-point energy unless they say so. The slab is Ir72, with its lowest 36 atoms held, in a cell of 1.09 nm² by 27.5 Å, with a dipole correction. Its k-mesh is 2×2 shifted for structures and 3×3 shifted for energies, which are extrapolated from a Gaussian smearing of 0.2 eV. Each energy had a search for lower electronic states. rev-vdW-DF2's also tested for a magnet, and the other methods have spin only where it found one. Wavenumbers are with the slab held still, so by the reduced mass the stretch of a bond to one of its atoms is too low, by up to about half where that atom is much the lighter. Reactants and products are each at their lowest found, and apart, from runs that aren't among those timed here. Atoms count as bonded within 1.22 times the sum of their covalent radii plus 0.1 Å, and hollows of different stacking aren't told apart.", "search": "The learned potential PET-MAD began 18 scans and 40 guesses with the bonds half made, and refined the lowest, which it also tried at 24 other places. Another learned potential climbed from 32 copies of the lowest tops. DFT tried 2 of the lowest paths, and a lower one may exist. Moves between sites and conformers are taken to be faster than the step. One calculator jumped between all these structures, which is the likely cause of any warning on its trajectory's energy.", "known_errors": ["Against 15 barriers of small molecules on Ru, Rh, Ir and NiAl, derived from measurements (three are those of functionals that match molecular beams, one of them RPBE), the mean absolute error was 0.41 eV (46% of the mean size) in rev-vdW-DF2, 0.50 (55%) in r²SCAN+rVV10, 0.35 (39%) in optB88-vdW and 0.16 (18%) in RPBE. On average rev-vdW-DF2 put the 7 from the gas 0.56 eV (77%) too low, the 5 splittings on the surface 0.29 eV (31%) too low and the 3 recombinations 0.28 eV (22%) too high. In rev-vdW-DF2, 29 differences between them of over 0.2 eV (0.87 on average) were 58% off, and 86% had the right sign. So rev-vdW-DF2 missed our pass mark (0.2 eV and 25%, with differences under 50% off and 85% right in sign). RPBE met it. Trends between faces are barely tested. No measured case had a halogen, a precursor or a large ligand, or was on Mo or a silicide.", "A random 162 steps were searched again on PET-MAD alone, about three times as hard and from another seed. In rev-vdW-DF2 its top was over 0.1 eV lower (about 14% of a typical barrier) in 24, and that much higher in 11. Only 10 of the lower ones were converged saddles that lead to the products, and those were at most 0.5 eV lower.", "As a test of the program alone, VASP made r²SCAN+rVV10 single points on the same structures for 1099 steps of smaller fragments without spin. Its barriers differed from our DFT code's by a mean 0.004 eV (0.6% of their mean size), and by at most 0.03."], "outcome": "The top is a saddle that was converged on DFT's forces, with a negative curvature along its mode. DFT relaxations from its two sides gave the structures before and after it. Those could stop at 0.05 eV/Å, so either may be a shelf and no true minimum.", "top_above_the_reactants_eV": {"rev-vdW-DF2": 0.65, "r²SCAN+rVV10": 0.68, "optB88-vdW": 0.64, "RPBE": 0.66, "range": "0.04 eV, 6% of their mean size (0.04 eV without RPBE)"}, "reaction_energy_eV": {"rev-vdW-DF2": -0.55, "r²SCAN+rVV10": -0.6, "optB88-vdW": -0.56, "RPBE": -0.72, "range": "0.17 eV, 28% of their mean size (0.05 eV without RPBE)", "signs": "agree"}, "rates": {"about": "By transition-state theory, at kT/h over the highest in free energy of the top and the two sides, with no tunnelling, diffusion or count of equivalent paths. Where two fragments meet, a constant is per site, and is to be multiplied by both coverages. The adsorbate's atoms vibrate harmonically on a rigid slab, with imaginary modes and those under 50 cm⁻¹ raised to that, which understates the entropy of what is loosely bound.", "°C": [200, 300, 400], "forward": {"rev-vdW-DF2_zero_point_change_to_the_top_eV": -0.05, "rev-vdW-DF2_prefactor_over_the_top_at_300_°C_per_s": "9.1e+12", "log10_rate_constant_per_s": {"rev-vdW-DF2": [6.5, 7.7, 8.5], "r²SCAN+rVV10": [6.2, 7.4, 8.3], "optB88-vdW": [6.7, 7.8, 8.6], "RPBE": [6.5, 7.6, 8.5], "range": [0.5, 0.4, 0.3], "range_without_RPBE": [0.5, 0.4, 0.3]}}, "backward": {"rev-vdW-DF2_zero_point_change_to_the_top_eV": 0.0, "rev-vdW-DF2_prefactor_over_the_top_at_300_°C_per_s": "9.5e+11", "log10_rate_constant_per_s": {"rev-vdW-DF2": [-0.8, 1.4, 3.0], "r²SCAN+rVV10": [-1.7, 0.7, 2.4], "optB88-vdW": [-0.8, 1.5, 3.0], "RPBE": [-2.7, -0.1, 1.7], "range": [1.9, 1.6, 1.3], "range_without_RPBE": [0.9, 0.8, 0.6]}}}, "in_rev-vdW-DF2": {"apart": {"acac*": "C to 1 Ir (×2); O to 1 Ir (×2)", "CH3CO*": "C to 1 Ir; O to 1 Ir", "CH3C(CH)O*": "C to 2 Ir; O to 1 Ir"}, "along_the_path": {"before": {"eV_against_the_top_on_the_structures_mesh": -0.65, "parting_C5–C7_Å": 1.49, "bonded": "C to 1 Ir (×2); O to 1 Ir (×2)"}, "top": {"eV_against_the_top_on_the_structures_mesh": 0.0, "parting_C5–C7_Å": 2.1, "bonded": "C to 1 Ir (×2); O to 1 Ir (×2)"}, "after": {"eV_against_the_top_on_the_structures_mesh": -0.72, "parting_C5–C7_Å": 3.04, "bonded": "C to 1 Ir; O to 1 Ir (×2); C to 2 Ir"}}, "at_the_top": {"bonds_to_the_slab_Å": {"C5–Ir(s)": [2.03], "O6–Ir(s)": [2.11], "C7–Ir(s)": [2.06], "O14–Ir(s)": [2.02]}, "own_bonds_Å": {"C1–C5": 1.5, "C5–O6": 1.28, "C7–C9": 1.39, "C9–C10": 1.5, "C9–O14": 1.31}, "bader_charge_e": -0.63, "bader_charges_e": {"C1": 0.02, "C5": 0.68, "O6": -1.04, "C7": -0.21, "C9": 0.65, "C10": 0.03, "O14": -1.03}, "work_function_eV": {"clean": 5.53, "with_it": 4.74}, "d_band_centre_of_the_bonded_atoms_when_clean_eV": -1.9, "largest_move_of_a_slab_atom_Å": 0.07, "wavenumbers_cm-1": "263i 49 88 114 135 140 171 184 203 263 304 343 366 416 539 573 593 667 767 911 927 977 983 1002 1083 1111 1285 1329 1334 1347 1368 1406 1411 1416 1444 2917 2942 2984 2998 3045 3056 3062", "structure_Å": "C1 0.00 0.00 2.54; H2 -0.29 0.21 3.58; H3 0.78 -0.77 2.49; H4 0.40 0.93 2.10; C5 -1.20 -0.37 1.73; O6 -2.28 0.29 1.90; C7 -1.54 -2.44 1.89; H8 -2.54 -2.40 2.33; C9 -0.56 -3.16 2.55; C10 -0.77 -3.79 3.89; H11 -0.69 -4.88 3.81; H12 0.02 -3.45 4.58; H13 -1.75 -3.53 4.31; O14 0.65 -3.35 2.05; Ir(s) -1.18 -1.54 0.07; Ir(s) -3.31 0.20 0.06; Ir(s) 0.97 -3.28 0.06"}}, "run_times": ["a search for a fragment's poses with the learned potential PET-MAD (86 atoms): 823 s on 16 vCPUs (AMD EPYC).", "a search for a step's saddles with the learned potential PET-MAD (86 atoms): 990 s on 16 vCPUs (AMD EPYC).", "rev-vdW-DF2 search for a saddle and its ends in our DFT code, with the learned potential PET-MAD choosing the steps (86 atoms): 863 s on 16 vCPUs (AMD EPYC).", "rev-vdW-DF2 relaxation of a slab in our DFT code (72 atoms): 37 s on 16 vCPUs (AMD EPYC).", "rev-vdW-DF2 single point on a slab in our DFT code, with a search for lower electronic states, 3 runs (72 to 86 atoms): 43 to 546 s each on 16 vCPUs (AMD EPYC).", "r²SCAN+rVV10 single point on a slab in our DFT code, with a search for lower electronic states, 2 runs (72 to 86 atoms): 243 to 302 s each on 16 vCPUs (AMD EPYC).", "optB88-vdW single point on a slab in our DFT code, with a search for lower electronic states, 2 runs (72 to 86 atoms): 59 to 76 s each on 16 vCPUs (AMD EPYC).", "RPBE single point on a slab in our DFT code, with a search for lower electronic states, 2 runs (72 to 86 atoms): 53 to 121 s each on 16 vCPUs (AMD EPYC, Intel Xeon).", "searches for saddles and their ends with a learned potential, and not DFT (86 atoms): 18 s on one shared H100.", "rev-vdW-DF2 force constants of an adsorbate by finite differences in our DFT code, 3 runs (86 atoms): 553 to 803 s each on 16 vCPUs (AMD EPYC, Intel Xeon)."]}